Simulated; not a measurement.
{"series": "The resistance of the (31-44) twin boundary in WC type conductors", "what_changes": "the conductor, and with it any crystal structure and the boundary's lowest form, such as which element lies on its plane", "about": "These values are gathered from the members' own records, and the series may have further members that aren't given here. A pair of members is compared in the methods that have both. The methods disagree on it if two put it in opposite orders, each by more than any stated margin, and it's otherwise too close to tell if one is within that margin. Signs are counted likewise. A percentage is null where the mean size is within the margin. Agreement between methods doesn't show that they're right.", "quantities": [{"quantity": "the specific resistance at 300 K, in fΩ m²", "methods_and_checks": [{"for": ["MoP (WC type)", "TaN (WC type)"], "about": "Landauer transmission from plane-wave DFT, in r²SCAN, PBEsol and LAK (the meta-GGA of Lebeda, Aschebrock and Kümmel), across one flat, ordered boundary that r²SCAN relaxed from potentials' proposals. The resistance leaves out the perfect crystals' ballistic one. We found no usable measurement of the resistance of a boundary or fault in such a compound. On elemental metals' clean boundaries this method missed its lab check, as in earlier studies, since real polycrystals resisted up to several times as much."}, {"for": ["WC (WC type)"], "about": "Landauer transmission from plane-wave DFT, in r²SCAN, PBEsol, LAK (the meta-GGA of Lebeda, Aschebrock and Kümmel) and PBEsol+SOC (with spin–orbit coupling), across one flat, ordered boundary that r²SCAN relaxed from potentials' proposals. The resistance leaves out the perfect crystals' ballistic one. We found no usable measurement of the resistance of a boundary or fault in such a compound. On elemental metals' clean boundaries this method missed its lab check, as in earlier studies, since real polycrystals resisted up to several times as much."}], "members": [{"member": "MoP (WC type)", "r²SCAN": 1.81, "PBEsol": 1.8, "LAK": 1.84}, {"member": "TaN (WC type)", "note": "Few or none of the search's random starts led straight to this form, so a lower one may well exist. In r²SCAN, PBEsol and LAK: a crystal has few channels. ", "r²SCAN": 120.0, "PBEsol": 57.1, "LAK": 200.0}, {"member": "WC (WC type)", "r²SCAN": 5.87, "PBEsol": 5.38, "LAK": 6.72, "PBEsol+SOC": 5.84}], "agreement": {"margin": 0.02, "all methods": {"on_each_member's_sign": {"agree": 3, "disagree": 0}, "on_each_pair's_order": {"agree": 3, "disagree": 0}}, "PBEsol against r²SCAN": {"on_each_member's_sign": {"agree": 3, "disagree": 0}, "on_each_pair's_order": {"agree": 3, "disagree": 0}, "mean_difference": -21.1, "mean_absolute_difference_as_percent_of_the_mean_size": 49.7, "mean_absolute_difference_in_changes_between_members_as_percent_of_their_mean_size": 53.2}, "LAK against r²SCAN": {"on_each_member's_sign": {"agree": 3, "disagree": 0}, "on_each_pair's_order": {"agree": 3, "disagree": 0}, "mean_difference": 27.0, "mean_absolute_difference_as_percent_of_the_mean_size": 63.3, "mean_absolute_difference_in_changes_between_members_as_percent_of_their_mean_size": 67.7}}}]}